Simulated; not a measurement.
{"formula": "Ca5AgO6", "space_group": "C2/m", "property": "electric field gradients and quadrupole couplings", "method": {"name": "r²SCAN", "program": "dft", "known_error": "In our tests on 74 crystals, none a known magnet or with a U, 83 quadrupole couplings lay typically 10% from the measured ones, but small ones can be far off, and in four salts with nearly degenerate d orbitals Fe's Mössbauer splittings were mostly 1.6 to 3 times too large."}, "notes": ["The gradients are for atoms at rest. Vzz is the tensor's principal value of largest size. A coupling is the size of eQVzz/h, for the isotope's tabulated quadrupole moment Q (Stone, IAEA, INDC(NDS)-0833, 2021). A site's number counts its element's sites in the structure's order.", "The gradients are those of the magnetic state, whose order, uneven filling of the orbitals or slight distortion can give a site a gradient or an asymmetry that the structure's symmetry forbids. Where it makes a site's atoms differ, the largest is given. An NQR line leaves out the hyperfine field of that order, which would split it.", "The remaining notes are on the crystal's structure and ground state.", "r²SCAN can choose the wrong magnetic order, or give one to a crystal that really has none."], "caution": "The crystal's structure or ground state is in some doubt; see the notes after the results.", "structure": {"cell": {"a": 5.944, "b": 9.978, "c": 5.945, "beta": 112.01}, "sites": [["Ag", "2a", 0, 0, 0], ["Ca", "2d", 0, 0.5, 0.5], ["Ca", "4g", 0, 0.3359, 0], ["Ca", "4h", 0, 0.1619, 0.5], ["O", "4i", 0.2662, 0, 0.7306], ["O", "8j", 0.2445, 0.1669, 0.2465]], "relaxed_in": "r²SCAN", "starting_structure": "a calculated one from the Alexandria database"}, "values": {"sites": {"Ag": {"Vzz_1e21_V_per_m2": -11.0, "asymmetry": 0.09}, "Ca1": {"Vzz_1e21_V_per_m2": -2.24, "asymmetry": 0.36, "isotope": "43Ca", "quadrupole_coupling_size_MHz": 2.21, "highest_NQR_line_MHz": 0.468}, "Ca2": {"Vzz_1e21_V_per_m2": 2.74, "asymmetry": 0.1, "isotope": "43Ca", "quadrupole_coupling_size_MHz": 2.71, "highest_NQR_line_MHz": 0.579}, "Ca3": {"Vzz_1e21_V_per_m2": 1.4, "asymmetry": 0.29, "isotope": "43Ca", "quadrupole_coupling_size_MHz": 1.38, "highest_NQR_line_MHz": 0.294}, "O1": {"Vzz_1e21_V_per_m2": 1.26, "asymmetry": 0.16, "Vzz_axis": "towards a neighbouring Ca", "isotope": "17O", "quadrupole_coupling_size_MHz": 0.78, "highest_NQR_line_MHz": 0.233}, "O2": {"Vzz_1e21_V_per_m2": 7.59, "asymmetry": 0.27, "Vzz_axis": "along its bonds to Ag and Ca", "isotope": "17O", "quadrupole_coupling_size_MHz": 4.7, "highest_NQR_line_MHz": 1.39}}}, "ground_state": {"method": "r²SCAN", "program": "dft", "energy_above_hull_meV_per_atom": 40, "magnetic_order": "antiferromagnetic"}, "notes_on_the_results": {"notes": ["By Löwdin's projections, O1's p orbital along the axis of Vzz holds 1.68 electrons, and the two across it 1.69 each on average; O2's p orbital along the axis of Vzz holds 1.56 electrons, and the two across it 1.73 each on average. These counts move charge from anions to cations, so they compare only between sites with like neighbours, and to about 0.03 electron. In our tests an imbalance of under 0.2 electron followed the gradient poorly.", "The remaining notes are on the crystal's structure and ground state.", "Without a U, the gap in r²SCAN of a compound with moments on an open d shell can be several times too narrow."]}, "run_times": {"this_property": ["r²SCAN single point with electric field gradients (24 atoms, 147 k-points, spin-polarised): 30 s on 16 vCPUs (AMD EPYC).", "r²SCAN single point (24 atoms, 147 k-points, spin-polarised): 51 s on 16 vCPUs (AMD EPYC).", "Together these used 22 vCPU-minutes."]}}